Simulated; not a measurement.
{"property": "energy of a planar fault in a random alloy", "host": "Ti", "host_structure": "hcp", "alloy": "Ti(1−x)Al(x) at x = 0.083", "fault": "I2 stacking fault on (0 0 0 1)", "series": ["The I2 stacking fault on (0 0 0 1) in hcp Ti(1−x)Al(x)", "The I2 stacking fault on (0 0 0 1) in hcp Ti with a guest on a twelfth of the sites of Ti"], "definition": "The energy is the excess over the same cell before it slips, for each unit of area. It's the mean over six planes, each slipped in turn, with no atoms changing places, and so with no segregation. The alloy is taken as random, in the host's structure, and needn't be stable so.", "method": "r²SCAN, with plane waves and PAW, in a leaning periodic cell of 72 atoms with no vacuum, and one fault in its 14 Å. The cell is a special quasirandom one of our own making, with as many guests in each plane, annealed so that their pairs, and the changes in those on slipping, are near a random alloy's. Its volume and c/a and atoms were relaxed. After each slip the atoms and the cell's height relaxed again. The plane waves faded out smoothly about a cutoff of 360 eV, with Gaussian smearing of 0.2 eV, and energies are taken to zero width. It was relaxed on 3×3×2 k-points, and its energy is on 5×5×4. The DFT code's search for lower electronic states ran on each final structure, on the coarser mesh, and included magnetic ones. PBEsol and RPBE repeated every slip as single points on r²SCAN's structures, at 330 and 330 eV. The structures were scaled by 0.989 for PBEsol and 1.011 for RPBE, which brings the pure host to that functional's own volume. There is no spin–orbit coupling, and no vibration or temperature. r²SCAN took 3 such cells, from different seeds, and the energy is their mean. The other methods took the first alone, and add r²SCAN's change from that to the mean. The details below are the first's.", "known_errors": "The changes from the pure host missed their check against six measured alloys, of Cu, Ag, Ni and Ge. All fell, as measured, but five fell too far, and the median error was 91% (19 mJ/m²). In Cu that can take the energy below zero, where the measured ones stay positive. The one semiconductor was GeSi, whose measured change is within its own error. Real alloys needn't be random. Denser k-meshes moved three metallic alloys' energies by about 2 mJ/m² or less, which is up to a third of a small one. Six pure metals in this short cell were within 3 mJ/m² of their own records, which is 16% for Ag. Dilute cells from different seeds can be alike, and then understate the error. ", "doubts": ["Some of these results are doubtful; see the notes after them."], "fault_energy_mJ_per_m2": {"r2SCAN": 215, "PBEsol": 195, "RPBE": 183}, "agreement": "The methods agree on the sign. They span 32, or 16% of their mean size.", "by_cell_r2SCAN_mJ_per_m2": [217, 217, 211], "by_slip_mJ_per_m2": {"r2SCAN": [183, 203, 204, 263, 209, 241], "PBEsol": [160, 189, 186, 248, 184, 217], "RPBE": [153, 176, 174, 230, 175, 205]}, "standard_deviation_of_single_slips_r2SCAN_mJ_per_m2": 29.2, "at_the_fault_r2SCAN": {"on_the_coarser_mesh_mJ_per_m2": 216, "expansion_along_the_normal_ang": 0.07, "bonds_across_a_plane": {"Al–Al": {"count": 0.3, "mean_ang": 2.854}, "Al–Ti": {"count": 5.3, "mean_ang": 2.875}, "Ti–Ti": {"count": 30.3, "mean_ang": 2.898}}}, "before_the_slip_r2SCAN": {"a_ang": 2.917, "c_ang": 4.646, "a_over_the_host's": 0.9936, "bonds_in_the_cell": {"Al–Al": {"count": 2.0, "mean_ang": 2.806}, "Al–Ti": {"count": 68.0, "mean_ang": 2.878}, "Ti–Ti": {"count": 362.0, "mean_ang": 2.897}}, "cell_ang": [[8.751, -5.053, 0.0], [0.0, 10.105, 0.0], [0.0, 0.0, 13.938]], "atoms_ang": ["Ti 1.466 0.827 1.152", "Ti 2.896 3.390 1.174", "Ti 4.386 0.882 1.143", "Ti 5.808 3.421 1.150", "Ti 7.277 0.855 1.197", "Ti -0.015 8.386 1.215", "Ti 1.452 5.938 1.176", "Ti 2.987 -1.669 1.140", "Ti 4.369 5.960 1.145", "Al 5.859 -1.654 1.139", "Ti 7.324 -4.238 1.185", "Ti -0.045 3.300 1.142", "Ti 2.919 1.652 3.484", "Ti 4.384 4.250 3.481", "Ti 5.800 1.742 3.495", "Ti 7.299 4.155 3.507", "Al 0.006 6.743 3.509", "Ti 1.488 -0.901 3.481", "Ti 2.922 6.727 3.504", "Ti 4.433 -0.832 3.463", "Ti 5.855 -3.336 3.460", "Ti 7.321 -0.836 3.434", "Ti 0.047 1.680 3.495", "Ti 1.407 4.237 3.475", "Ti 1.439 0.791 5.814", "Ti 2.902 3.330 5.770", "Ti 4.377 0.806 5.838", "Ti 5.798 3.353 5.848", "Ti 7.293 0.900 5.814", "Al 0.016 8.388 5.793", "Ti 1.487 5.920 5.822", "Ti 2.997 -1.699 5.798", "Ti 4.370 5.906 5.811", "Ti 5.894 -1.638 5.766", "Ti 7.325 -4.231 5.799", "Ti 0.024 3.360 5.827", "Ti 2.937 1.633 8.144", "Ti 4.328 4.249 8.128", "Ti 5.805 1.614 8.170", "Ti 7.287 4.179 8.094", "Ti -0.028 6.753 8.107", "Ti 1.388 -0.895 8.118", "Al 2.911 6.755 8.116", "Ti 4.385 -0.873 8.154", "Ti 5.823 -3.338 8.093", "Ti 7.356 -0.828 8.134", "Ti 0.014 1.705 8.163", "Ti 1.505 4.203 8.145", "Ti 1.478 0.787 10.448", "Ti 2.925 3.326 10.479", "Al 4.369 0.821 10.467", "Ti 5.777 3.360 10.437", "Ti 7.283 0.805 10.475", "Ti -0.068 8.405 10.462", "Ti 1.492 5.913 10.426", "Ti 2.885 -1.671 10.421", "Ti 4.367 5.969 10.427", "Ti 5.905 -1.673 10.487", "Ti 7.249 -4.249 10.411", "Ti 0.001 3.395 10.495", "Ti 2.922 1.675 12.775", "Ti 4.357 4.281 12.780", "Ti 5.790 1.730 12.768", "Ti 7.269 4.210 12.775", "Ti -0.024 6.691 12.800", "Ti 1.433 -0.887 12.800", "Ti 2.894 6.761 12.729", "Ti 4.386 -0.812 12.767", "Ti 5.890 -3.334 12.782", "Al 7.264 -0.830 12.801", "Ti -0.007 1.645 12.734", "Ti 1.427 4.237 12.800"]}, "notes_on_the_results": {"doubts": ["For 14 of the structures r²SCAN's search found a state with moments on most atoms of an element, of up to 0.7 μB, and up to 0.4 meV an atom lower. The host isn't a magnet, so that was taken as the functional's error, and the state without spin is given. Other structures kept more local moments, so their energies may be too low against these.", "r²SCAN gave atoms moments of up to 0.48 μB, though the host isn't a magnet. It tends to overstate metals' magnetism."]}, "run_times": ["r²SCAN relaxation of the perfect crystal, in the DFT code (2 atoms): 17 s on 8 vCPUs (AMD EPYC).", "r²SCAN relaxation and single point of the perfect alloy, in the DFT code, 3 runs (72 atoms): 1,168 to 2,541 s each on 16 vCPUs (AMD EPYC, Intel Xeon).", "r²SCAN relaxation and single point of the alloy, slipped on one plane, in the DFT code, 18 runs (72 atoms): 1,870 to 27,060 s each on 16 vCPUs (AMD EPYC, Intel Xeon).", "PBEsol search for the perfect crystal's volume, in the DFT code (2 atoms): 5 s on 8 vCPUs (AMD EPYC).", "PBEsol single points on r²SCAN's structures, in the DFT code, 7 runs (72 atoms): 223 to 1,087 s each on 16 vCPUs (AMD EPYC, AMD EPYC 9755, Intel Xeon, Intel Xeon 6975P-C, Intel Xeon Platinum 8488C).", "RPBE search for the perfect crystal's volume, in the DFT code (2 atoms): 7 s on 8 vCPUs (AMD EPYC).", "RPBE single points on r²SCAN's structures, in the DFT code, 7 runs (72 atoms): 281 to 746 s each on 16 vCPUs (AMD EPYC 9755, Intel Xeon, Intel Xeon 6975P-C)."]}